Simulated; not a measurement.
{"subject": "A step of wet etching: the Cd–Te bond of Cd(OH)(H₂O)₂–TeH, attacked in water by H₂O₂, as an oxidant, with 3 further water molecules", "context": "The cluster is a free molecule that stands for one site of CdTe, with no lattice to hold it. A metal starts with at most four neighbours here, fewer than it has in many solids, and so may react far more easily than its film. Its levels include its uptake of water, which is taken to be fast, so they aren't like for like with a nonmetal's. It can take up only the case's own few waters, which it shares with any second metal, so it may still have too few. The etchant is met in peroxide baths. Clusters and etchants are crossed systematically, so this needn't be a workable etch, and one step's rate isn't a film's etch rate.", "cluster_smiles": "[OH][Cd:1](<-[OH2])(<-[OH2])[TeH:2]", "etchant_smiles": "[OH:3][OH:4]", "numbered_atoms": "1 is the centre, 2 leaves it, and 3 or an atom like it attacks, and parts from 4. Protons on N, O, S and halogens are free to move, so the names are of the starting forms.", "total_charge": 0, "method": {"search": "A learned potential (OrbMol-v2), with a correction for the solvent that we fitted to DFT, searched at random for the complexes, intermediates and saddles, with protons passing directly or by way of the other molecules. It kept only paths on which the named etchant breaks the named bond, though a water may bind the centre too, and which leave the cluster's other bonds whole. So an attack by another of the molecules, on another bond or on a capping group may be faster. Most of that search ran on a quicker network that we taught to copy the potential, which then refined the lowest. A second search tried more of the waters on each metal, and other ways of sharing them and their protons, at the minima and saddles of the likelier paths, and a third did so again at those that then seemed to decide the barrier. DFT converged those that seemed clearly lower, and ωB97M-V chose among them. B3LYP-D4 binds each of a metal's ligands about 10 kJ/mol more weakly than ωB97M-V. That, and its liking for H₃O⁺, were then allowed for in choosing those forms, the paths and the side wells. A further search sought only a 1,2-shift, in which the oxidant's O binds one end of the bond, and the other end moves on to it as the oxidant splits. All structures are closed shells, so no path by way of radicals, or of the solid's own electrons and holes, was searched.", "structures_and_vibrations": "B3LYP-D4 in PySCF, in a C-PCM continuum of water with SMD's radii (but at least 2 Å for metals), then converged the lowest candidates, followed each saddle downhill to both its ends by relaxations in short steps, and gave the vibrations, by differences of its forces. Its basis is def2-SVP on H to F, and def2-TZVP on heavier atoms without the main groups' f functions, with diffuse functions on N, chalcogens and halogens. Every structure, vibration and energy here is from DFT or beyond. ", "energies": "Final energies are single points by PySCF, in the def2-TZVPD basis with density fitting, in SMD's continuum of water at 25 °C, with SMD18's radii for Br and I and at least 2 Å for each metal. Elements past Kr have def2's scalar-relativistic core potentials, and there is no other relativity, no spin–orbit coupling and no counterpoise correction. The second continuum is C-PCM, with 1.2 times the van der Waals radii (1.32 Å for H, and at least 2.4 Å for metals) and no surface tensions. The values in a vacuum are on the same structures. There most ions with two or more negative charges don't bind their last electrons, which only the basis holds in. CCSD(T) is a composite estimate of its basis limit in a vacuum, with ωB97M-V's solvation energy added: Hartree–Fock in quadruple zeta, MP2's correlation extrapolated from triple and quadruple zeta (both by PySCF), and Psi4's DLPNO-CCSD(T) less its local MP2 in triple zeta, with its normal cut-offs, but for a tight one on pairs and looser ones on triples. The bases are jun-cc-pV(n+d)Z for H, B to F and Al to Cl, cc-pwCVnZ for the d block, and aug-cc-pwCVnZ less its highest diffuse shell for the heavier p block, with core potentials from Cu on. The d block's outer cores and the heavier p block's d shells are correlated, and other cores are frozen. On 14 small reactions of ours, the local approximation was 0.014 eV (0.6% of their mean size) from canonical CCSD(T) on average, and at most 0.04 eV (3%), and bound every complex a little too weakly.", "charges_and_bond_orders": "Charges, Wiberg's bond orders (both in intrinsic atomic orbitals) and frontier levels are ωB97M-V's in SMD. Atoms are numbered by their lines in that point's own structure, and angles are in degrees.", "free_energies": "A free energy adds to each method's energy the zero-point and thermal terms of a rigid rotor and harmonic oscillator, with Grimme's free-rotor entropy for soft modes, at 1 mol/L. Each state is the lowest arrangement that was found for it, with no symmetry number or entropy of conformers, so values are for one bond. Changes of conformer and of hydrogen bonds, the moves of protons away from an intermediate's centre or within the reactants' and products' complexes, and a metal's uptake of water are all taken to be fast.", "barriers_and_rates": "The barrier is the largest rise in free energy along the path, from the separate reactants, their complex, or any intermediate that is reached before that rise's top. B3LYP-D4, with estimated thermal terms, judges which minima off the path are so reached. But where such a minimum seemed deep enough to raise the barrier, and its way in lay within about 30 kJ/mol of that top, ωB97M-V at 25 °C settles it for all methods. Every method's barrier is along the path that is lowest by ωB97M-V, which needn't be its own lowest. Rates are Eyring's, with no tunnelling or recrossing. The continuum is that of pure water at 25 °C at every temperature, which is a rough stand-in for a hot or concentrated bath, and its own entropy is counted in the energy. Bringing molecules together costs a gas's entropy here, so a barrier from the separate reactants probably grows too fast with temperature, by roughly 15 kJ/mol in 100 K, and these rates give no reliable activation energy."}, "known_errors": "These calculations missed their check against measurements, in every method. On 31 measured rates of molecules in water, ωB97M-V's barriers are 13 kJ/mol (17%) off on average, which is over a hundredfold in rate. It orders 49 of 53 clearly different pairs of molecules' rates rightly, but its differences are about as far off as the measured ones are large. Against 19 etch rates of Si, Ge and their compounds, each taken as one site's barrier, it's 27 kJ/mol (30%) off, and orders only 16 of 21 clear pairs rightly, so it doesn't predict selectivities. Its 22 activation energies are 30 kJ/mol (51%) too low on average. No molecule tested an oxidation, fluoride's attack on Si, or any bond of Si or Ge but Si–O, and nothing tested HfO₂, ZrO₂, a low-k film or any III–V compound but AlN. For metals, ωB97M-V's barriers are 15 kJ/mol (29%) too low on average for eight exchanges on dissolved Al and Ga. Against nine etch rates of metals' oxides they are 44 (54%) too low, and order only 8 of 14 clear pairs rightly. In our oxidations by peroxides, ωB97M-V is on average 14 kJ/mol (about 12% of the barrier) above CCSD(T) at 100 highest saddles whose O–O is over 1.7 Å, by up to 49, but on average level with it at 292 shorter ones. So a barrier with a long O–O is probably too high, and its choice between two mechanisms with unlike O–O lengths is unreliable. The products' complex is the lowest oxidised form that was found, which may lie further steps beyond the last saddle. In our own tests, three new searches in place of the one, with an earlier and less thorough way of following them up, moved 102 barriers by 4 kJ/mol (6%) on average, 13 of them by over 10, and by at most 26. Converging and vibrating the structures again in a triple-zeta basis on every atom moved 21 smaller cases' barriers by 1.2 kJ/mol (1.4%) on average, and by at most 4. The forces leave out the grid's response. Adding it, on a finer grid, moved 34 structures' free energies by 0.3 kJ/mol on average (0.4% of a typical barrier), and by at most 3.", "separate_reactants": {"about": "The zero of every level is the cluster alone at 1 mol/L, and the etchant together with its waters at 1 mol/L, each in the continuum. Its metal has taken up no more water there, so the other levels include any that it then binds.", "cluster": {"centre": "Cd2", "centre's_charge": 1.39, "centre's_neighbours": [{"atoms": "Cd2–Te5", "group": "TeH, which leaves", "length_ang": 2.72, "bond_order": 0.5, "charge": -0.61}, {"atoms": "Cd2–O1", "group": "OH₂", "length_ang": 2.424, "bond_order": 0.06, "charge": -0.82, "hydrogen_bonds_accepted": 0, "angle_from_the_leaving_atom": 108}, {"atoms": "Cd2–O3", "group": "OH₂", "length_ang": 2.43, "bond_order": 0.06, "charge": -0.82, "hydrogen_bonds_accepted": 0, "angle_from_the_leaving_atom": 108}, {"atoms": "Cd2–O4", "group": "OH", "length_ang": 2.118, "bond_order": 0.23, "charge": -1.2, "hydrogen_bonds_accepted": 0, "angle_from_the_leaving_atom": 150}], "highest_filled_eV": -8.084, "lowest_empty_eV": 0.487, "imaginary_modes_counted_as_real_per_cm": ["129i", "20i"]}, "etchant_with_its_waters": {"molecules": "H₂O₂ + 3 H₂O", "highest_filled_eV": -10.452}}, "mechanism": "oxidation in several steps", "lowest_path_found": [{"point": "the reactants' complex", "molecules": "CdTeH₆O₃ + H₂O₂ + 3 H₂O", "free_energy_at_25_C_kJ_per_mol": {"ωB97M-V": 2.9, "PBE0-D3(BJ)": -7.8, "r²SCAN-D4": -10.4, "LC-ωPBE-D3(BJ)": 3.3, "ωB97M-V in C-PCM": -14.0}, "energy_without_thermal_terms_by_ωB97M-V_kJ_per_mol": -74.3, "centre": "Cd2", "centre's_charge": 1.4, "centre's_neighbours": [{"atoms": "Cd2–Te5", "group": "TeH, which leaves", "length_ang": 2.725, "bond_order": 0.51, "charge": -0.61}, {"atoms": "Cd2–O1", "group": "OH", "length_ang": 2.187, "bond_order": 0.17, "charge": -1.01, "hydrogen_bonds_accepted": 2, "angle_from_the_leaving_atom": 138}, {"atoms": "Cd2–O3", "group": "OH₂", "length_ang": 2.338, "bond_order": 0.09, "charge": -0.86, "hydrogen_bonds_accepted": 0, "angle_from_the_leaving_atom": 117}, {"atoms": "Cd2–O4", "group": "OH₂", "length_ang": 2.391, "bond_order": 0.07, "charge": -0.83, "hydrogen_bonds_accepted": 0, "angle_from_the_leaving_atom": 113}]}, {"point": "saddle 1", "what": "Between the two ends of its descents, Te5–O7 forms, O6–O7 breaks and H19 moves from O9 to O6.", "unstable_mode_per_cm": "478i", "that_mode_mostly_changes": ["O6–O7", "Te5–O7"], "free_energy_at_25_C_kJ_per_mol": {"ωB97M-V": 92.6, "PBE0-D3(BJ)": 63.5, "r²SCAN-D4": 26.1, "LC-ωPBE-D3(BJ)": 113.9, "ωB97M-V in C-PCM": 77.9}, "energy_without_thermal_terms_by_ωB97M-V_kJ_per_mol": 24.7, "centre": "Cd2", "centre's_charge": 1.41, "centre's_neighbours": [{"atoms": "Cd2–Te5", "group": "TeH(O), which leaves", "length_ang": 2.739, "bond_order": 0.48, "charge": -0.39}, {"atoms": "Cd2–O3", "group": "OH", "length_ang": 2.159, "bond_order": 0.2, "charge": -1.02, "hydrogen_bonds_accepted": 2, "angle_from_the_leaving_atom": 147}, {"atoms": "Cd2–O4", "group": "OH₂", "length_ang": 2.369, "bond_order": 0.08, "charge": -0.86, "hydrogen_bonds_accepted": 0, "angle_from_the_leaving_atom": 110}, {"atoms": "Cd2–O8", "group": "OH₂", "length_ang": 2.369, "bond_order": 0.08, "charge": -0.86, "hydrogen_bonds_accepted": 0, "angle_from_the_leaving_atom": 108}], "other_changing_bonds": [{"atoms": "Te5–O7", "length_ang": 2.688, "bond_order": 0.25}, {"atoms": "O6–O7", "length_ang": 1.728, "bond_order": 0.76}]}, {"point": "intermediate 1", "what": "an intermediate with the bond whole, and no new group other than water on the metal, after the oxidant has split", "molecules": "CdTeH₆O₄ + 4 H₂O", "free_energy_at_25_C_kJ_per_mol": {"ωB97M-V": -166.0, "PBE0-D3(BJ)": -172.6, "r²SCAN-D4": -181.7, "LC-ωPBE-D3(BJ)": -171.9, "ωB97M-V in C-PCM": -149.8}, "energy_without_thermal_terms_by_ωB97M-V_kJ_per_mol": -237.6, "centre": "Cd2", "centre's_charge": 1.46, "centre's_neighbours": [{"atoms": "Cd2–Te5", "group": "TeH(O), which leaves", "length_ang": 2.856, "bond_order": 0.31, "charge": 0.63}, {"atoms": "Cd2–O1", "group": "OH", "length_ang": 2.149, "bond_order": 0.23, "charge": -1.1, "hydrogen_bonds_accepted": 1, "angle_from_the_leaving_atom": 130}, {"atoms": "Cd2–O3", "group": "OH₂", "length_ang": 2.395, "bond_order": 0.08, "charge": -0.86, "hydrogen_bonds_accepted": 0, "angle_from_the_leaving_atom": 99}, {"atoms": "Cd2–O4", "group": "OH", "length_ang": 2.19, "bond_order": 0.18, "charge": -1.01, "hydrogen_bonds_accepted": 2, "angle_from_the_leaving_atom": 109}]}, {"point": "saddle 2", "what": "Between the two ends of its descents, H18 moves from O7 to O6.", "unstable_mode_per_cm": "709i", "that_mode_mostly_changes": ["O6–H18", "O7–H18"], "free_energy_at_25_C_kJ_per_mol": {"ωB97M-V": -160.6, "PBE0-D3(BJ)": -176.2, "r²SCAN-D4": -188.9, "LC-ωPBE-D3(BJ)": -168.6, "ωB97M-V in C-PCM": -150.9}, "energy_without_thermal_terms_by_ωB97M-V_kJ_per_mol": -223.9, "centre": "Cd2", "centre's_charge": 1.44, "centre's_neighbours": [{"atoms": "Cd2–Te5", "group": "TeH(O), which leaves", "length_ang": 2.818, "bond_order": 0.38, "charge": 0.62}, {"atoms": "Cd2–O1", "group": "OH", "length_ang": 2.137, "bond_order": 0.22, "charge": -1.09, "hydrogen_bonds_accepted": 1, "angle_from_the_leaving_atom": 134}, {"atoms": "Cd2–O3", "group": "OH₂", "length_ang": 2.327, "bond_order": 0.09, "charge": -0.86, "hydrogen_bonds_accepted": 0, "angle_from_the_leaving_atom": 113}, {"atoms": "Cd2–O4", "group": "OH₂", "length_ang": 2.329, "bond_order": 0.1, "charge": -0.88, "hydrogen_bonds_accepted": 0, "angle_from_the_leaving_atom": 106}], "other_changing_bonds": [{"atoms": "O6–H18", "length_ang": 1.248, "bond_order": 0.4}, {"atoms": "O7–H18", "length_ang": 1.175, "bond_order": 0.47}]}, {"point": "intermediate 2", "what": "an intermediate with the bond whole, and no new group other than water on the metal, after the oxidant has split", "molecules": "CdTeH₆O₄ + 4 H₂O", "free_energy_at_25_C_kJ_per_mol": {"ωB97M-V": -161.5, "PBE0-D3(BJ)": -174.4, "r²SCAN-D4": -186.0, "LC-ωPBE-D3(BJ)": -166.2, "ωB97M-V in C-PCM": -150.8}, "energy_without_thermal_terms_by_ωB97M-V_kJ_per_mol": -234.5, "centre": "Cd2", "centre's_charge": 1.42, "centre's_neighbours": [{"atoms": "Cd2–Te5", "group": "TeH(O), which leaves", "length_ang": 2.796, "bond_order": 0.42, "charge": 0.62}, {"atoms": "Cd2–O1", "group": "OH", "length_ang": 2.142, "bond_order": 0.22, "charge": -1.1, "hydrogen_bonds_accepted": 1, "angle_from_the_leaving_atom": 146}, {"atoms": "Cd2–O3", "group": "OH₂", "length_ang": 2.346, "bond_order": 0.08, "charge": -0.85, "hydrogen_bonds_accepted": 0, "angle_from_the_leaving_atom": 104}, {"atoms": "Cd2–O4", "group": "OH₂", "length_ang": 2.343, "bond_order": 0.09, "charge": -0.86, "hydrogen_bonds_accepted": 0, "angle_from_the_leaving_atom": 110}]}, {"point": "saddle 3", "what": "Between the two ends of its descents, Cd2–O6 forms.", "unstable_mode_per_cm": "71i", "that_mode_mostly_changes": ["Cd2–O6"], "free_energy_at_25_C_kJ_per_mol": {"ωB97M-V": -154.3, "PBE0-D3(BJ)": -157.2, "r²SCAN-D4": -176.2, "LC-ωPBE-D3(BJ)": -157.1, "ωB97M-V in C-PCM": -146.2}, "energy_without_thermal_terms_by_ωB97M-V_kJ_per_mol": -219.3, "centre": "Cd2", "centre's_charge": 1.45, "centre's_neighbours": [{"atoms": "Cd2–Te5", "group": "TeH(O), which leaves", "length_ang": 2.845, "bond_order": 0.35, "charge": 0.58}, {"atoms": "Cd2–O1", "group": "OH₂", "length_ang": 2.491, "bond_order": 0.06, "charge": -0.83, "hydrogen_bonds_accepted": 0, "angle_from_the_leaving_atom": 98}, {"atoms": "Cd2–O3", "group": "OH₂", "length_ang": 2.517, "bond_order": 0.06, "charge": -0.85, "hydrogen_bonds_accepted": 0, "angle_from_the_leaving_atom": 80}, {"atoms": "Cd2–O4", "group": "OH", "length_ang": 2.152, "bond_order": 0.22, "charge": -1.09, "hydrogen_bonds_accepted": 1, "angle_from_the_leaving_atom": 165}, {"atoms": "Cd2–O6", "group": "OH₂", "length_ang": 2.824, "bond_order": 0, "charge": -0.83, "hydrogen_bonds_accepted": 1, "angle_from_the_leaving_atom": 91}, {"atoms": "Cd2–O8", "group": "OH₂", "length_ang": 2.459, "bond_order": 0.07, "charge": -0.81, "hydrogen_bonds_accepted": 0, "angle_from_the_leaving_atom": 95}]}, {"point": "intermediate 3", "what": "an intermediate with the bond whole, after the oxidant has split", "molecules": "CdTeH₆O₄ + 4 H₂O", "free_energy_at_25_C_kJ_per_mol": {"ωB97M-V": -168.7, "PBE0-D3(BJ)": -182.3, "r²SCAN-D4": -193.0, "LC-ωPBE-D3(BJ)": -174.4, "ωB97M-V in C-PCM": -159.8}, "energy_without_thermal_terms_by_ωB97M-V_kJ_per_mol": -242.4, "centre": "Cd2", "centre's_charge": 1.43, "centre's_neighbours": [{"atoms": "Cd2–Te5", "group": "TeH(O), which leaves", "length_ang": 2.801, "bond_order": 0.41, "charge": 0.61}, {"atoms": "Cd2–O1", "group": "OH", "length_ang": 2.134, "bond_order": 0.23, "charge": -1.09, "hydrogen_bonds_accepted": 1, "angle_from_the_leaving_atom": 143}, {"atoms": "Cd2–O4", "group": "OH₂", "length_ang": 2.34, "bond_order": 0.09, "charge": -0.87, "hydrogen_bonds_accepted": 0, "angle_from_the_leaving_atom": 106}, {"atoms": "Cd2–O6", "group": "OH₂", "length_ang": 2.349, "bond_order": 0.09, "charge": -0.87, "hydrogen_bonds_accepted": 0, "angle_from_the_leaving_atom": 104}]}, {"point": "saddle 4", "what": "Between the two ends of its descents, Te5–O8 forms, H18 moves from O10 to O7 and H23 moves from O6 to O10.", "unstable_mode_per_cm": "613i", "that_mode_mostly_changes": ["O10–H18", "O7–H18"], "free_energy_at_25_C_kJ_per_mol": {"ωB97M-V": -156.2, "PBE0-D3(BJ)": -171.4, "r²SCAN-D4": -184.1, "LC-ωPBE-D3(BJ)": -167.8, "ωB97M-V in C-PCM": -139.2}, "energy_without_thermal_terms_by_ωB97M-V_kJ_per_mol": -213.3, "centre": "Cd2", "centre's_charge": 1.46, "centre's_neighbours": [{"atoms": "Cd2–Te5", "group": "TeH(O), which leaves", "length_ang": 2.825, "bond_order": 0.36, "charge": 0.61}, {"atoms": "Cd2–O1", "group": "OH", "length_ang": 2.164, "bond_order": 0.2, "charge": -1.03, "hydrogen_bonds_accepted": 2, "angle_from_the_leaving_atom": 127}, {"atoms": "Cd2–O3", "group": "OH₂", "length_ang": 2.345, "bond_order": 0.09, "charge": -0.86, "hydrogen_bonds_accepted": 0, "angle_from_the_leaving_atom": 105}, {"atoms": "Cd2–O6", "group": "OH₂", "length_ang": 2.247, "bond_order": 0.14, "charge": -0.89, "hydrogen_bonds_accepted": 0, "angle_from_the_leaving_atom": 110}], "other_changing_bonds": [{"atoms": "O6–H23", "length_ang": 1.066, "bond_order": 0.59}, {"atoms": "O7–H18", "length_ang": 1.148, "bond_order": 0.5}, {"atoms": "O10–H18", "length_ang": 1.285, "bond_order": 0.37}, {"atoms": "O10–H23", "length_ang": 1.429, "bond_order": 0.27}]}, {"point": "intermediate 4", "what": "an intermediate with the bond whole, after the oxidant has split", "molecules": "CdTeH₁₀O₆ + 2 H₂O", "free_energy_at_25_C_kJ_per_mol": {"ωB97M-V": -171.2, "PBE0-D3(BJ)": -173.3, "r²SCAN-D4": -191.9, "LC-ωPBE-D3(BJ)": -174.6, "ωB97M-V in C-PCM": -171.2}, "energy_without_thermal_terms_by_ωB97M-V_kJ_per_mol": -241.0, "centre": "Cd2", "centre's_charge": 1.48, "centre's_neighbours": [{"atoms": "Cd2–Te5", "group": "TeH(O)(O), which leaves", "length_ang": 2.907, "bond_order": 0.26, "charge": 0.62}, {"atoms": "Cd2–O1", "group": "OH₂", "length_ang": 2.541, "bond_order": 0.06, "charge": -0.84, "hydrogen_bonds_accepted": 0, "angle_from_the_leaving_atom": 82}, {"atoms": "Cd2–O6", "group": "OH", "length_ang": 2.282, "bond_order": 0.15, "charge": -0.99, "hydrogen_bonds_accepted": 2, "angle_from_the_leaving_atom": 89}, {"atoms": "Cd2–O9", "group": "OH₂", "length_ang": 2.372, "bond_order": 0.09, "charge": -0.86, "hydrogen_bonds_accepted": 0, "angle_from_the_leaving_atom": 114}, {"atoms": "Cd2–O10", "group": "OH", "length_ang": 2.171, "bond_order": 0.21, "charge": -1.1, "hydrogen_bonds_accepted": 1, "angle_from_the_leaving_atom": 143}]}, {"point": "saddle 5", "what": "Between the two ends of its descents, H14 moves from O7 to O6.", "unstable_mode_per_cm": "850i", "that_mode_mostly_changes": ["O6–H14", "O7–H14"], "free_energy_at_25_C_kJ_per_mol": {"ωB97M-V": -170.2, "PBE0-D3(BJ)": -181.7, "r²SCAN-D4": -197.7, "LC-ωPBE-D3(BJ)": -178.9, "ωB97M-V in C-PCM": -168.3}, "energy_without_thermal_terms_by_ωB97M-V_kJ_per_mol": -237.2, "centre": "Cd2", "centre's_charge": 1.48, "centre's_neighbours": [{"atoms": "Cd2–Te5", "group": "TeH(O)(O), which leaves", "length_ang": 2.868, "bond_order": 0.28, "charge": 0.61}, {"atoms": "Cd2–O1", "group": "OH₂", "length_ang": 2.334, "bond_order": 0.1, "charge": -0.86, "hydrogen_bonds_accepted": 0, "angle_from_the_leaving_atom": 113}, {"atoms": "Cd2–O4", "group": "OH", "length_ang": 2.153, "bond_order": 0.22, "charge": -1.03, "hydrogen_bonds_accepted": 2, "angle_from_the_leaving_atom": 123}, {"atoms": "Cd2–O6", "group": "OH", "length_ang": 2.228, "bond_order": 0.17, "charge": -0.97, "hydrogen_bonds_accepted": 1, "angle_from_the_leaving_atom": 90}], "other_changing_bonds": [{"atoms": "O6–H14", "length_ang": 1.219, "bond_order": 0.42}, {"atoms": "O7–H14", "length_ang": 1.207, "bond_order": 0.44}]}, {"point": "intermediate 5", "what": "an intermediate with the bond whole, after the oxidant has split", "molecules": "CdTeH₁₀O₆ + 2 H₂O", "free_energy_at_25_C_kJ_per_mol": {"ωB97M-V": -183.6, "PBE0-D3(BJ)": -188.5, "r²SCAN-D4": -207.5, "LC-ωPBE-D3(BJ)": -188.1, "ωB97M-V in C-PCM": -184.8}, "energy_without_thermal_terms_by_ωB97M-V_kJ_per_mol": -254.8, "centre": "Cd2", "centre's_charge": 1.46, "centre's_neighbours": [{"atoms": "Cd2–Te5", "group": "TeH(O)(O), which leaves", "length_ang": 2.848, "bond_order": 0.32, "charge": 0.63}, {"atoms": "Cd2–O1", "group": "OH₂", "length_ang": 2.349, "bond_order": 0.09, "charge": -0.86, "hydrogen_bonds_accepted": 0, "angle_from_the_leaving_atom": 102}, {"atoms": "Cd2–O3", "group": "OH₂", "length_ang": 2.503, "bond_order": 0.07, "charge": -0.84, "hydrogen_bonds_accepted": 0, "angle_from_the_leaving_atom": 86}, {"atoms": "Cd2–O4", "group": "OH", "length_ang": 2.15, "bond_order": 0.22, "charge": -1.1, "hydrogen_bonds_accepted": 1, "angle_from_the_leaving_atom": 159}, {"atoms": "Cd2–O6", "group": "OH₂", "length_ang": 2.446, "bond_order": 0.08, "charge": -0.85, "hydrogen_bonds_accepted": 0, "angle_from_the_leaving_atom": 86}]}, {"point": "saddle 6", "what": "Between the two ends of its descents, H11 moves from O9 to O1 and H17 moves from O6 to O9.", "unstable_mode_per_cm": "558i", "that_mode_mostly_changes": ["O9–H11", "O1–H11"], "free_energy_at_25_C_kJ_per_mol": {"ωB97M-V": -165.5, "PBE0-D3(BJ)": -168.5, "r²SCAN-D4": -193.7, "LC-ωPBE-D3(BJ)": -171.8, "ωB97M-V in C-PCM": -167.6}, "energy_without_thermal_terms_by_ωB97M-V_kJ_per_mol": -219.4, "centre": "Cd2", "centre's_charge": 1.5, "centre's_neighbours": [{"atoms": "Cd2–Te5", "group": "TeH(O)(O), which leaves", "length_ang": 2.915, "bond_order": 0.25, "charge": 0.58}, {"atoms": "Cd2–O1", "group": "OH₂", "length_ang": 2.299, "bond_order": 0.13, "charge": -0.94, "hydrogen_bonds_accepted": 0, "angle_from_the_leaving_atom": 103}, {"atoms": "Cd2–O3", "group": "OH₂", "length_ang": 2.415, "bond_order": 0.09, "charge": -0.85, "hydrogen_bonds_accepted": 0, "angle_from_the_leaving_atom": 86}, {"atoms": "Cd2–O4", "group": "OH₂", "length_ang": 2.416, "bond_order": 0.09, "charge": -0.85, "hydrogen_bonds_accepted": 0, "angle_from_the_leaving_atom": 85}, {"atoms": "Cd2–O6", "group": "OH₂", "length_ang": 2.329, "bond_order": 0.11, "charge": -0.86, "hydrogen_bonds_accepted": 0, "angle_from_the_leaving_atom": 171}, {"atoms": "Cd2–O10", "group": "OH₂", "length_ang": 2.437, "bond_order": 0.08, "charge": -0.8, "hydrogen_bonds_accepted": 0, "angle_from_the_leaving_atom": 91}], "other_changing_bonds": [{"atoms": "O1–H11", "length_ang": 1.146, "bond_order": 0.5}, {"atoms": "O6–H17", "length_ang": 1.032, "bond_order": 0.65}, {"atoms": "O9–H11", "length_ang": 1.294, "bond_order": 0.37}, {"atoms": "O9–H17", "length_ang": 1.541, "bond_order": 0.2}]}, {"point": "intermediate 6", "what": "an intermediate with the bond whole, after the oxidant has split", "molecules": "CdTeH₁₀O₆ + 2 H₂O", "free_energy_at_25_C_kJ_per_mol": {"ωB97M-V": -182.2, "PBE0-D3(BJ)": -186.3, "r²SCAN-D4": -205.3, "LC-ωPBE-D3(BJ)": -186.1, "ωB97M-V in C-PCM": -184.1}, "energy_without_thermal_terms_by_ωB97M-V_kJ_per_mol": -255.0, "centre": "Cd2", "centre's_charge": 1.46, "centre's_neighbours": [{"atoms": "Cd2–Te5", "group": "TeH(O)(O), which leaves", "length_ang": 2.849, "bond_order": 0.32, "charge": 0.63}, {"atoms": "Cd2–O1", "group": "OH₂", "length_ang": 2.509, "bond_order": 0.06, "charge": -0.84, "hydrogen_bonds_accepted": 0, "angle_from_the_leaving_atom": 86}, {"atoms": "Cd2–O3", "group": "OH₂", "length_ang": 2.348, "bond_order": 0.09, "charge": -0.86, "hydrogen_bonds_accepted": 0, "angle_from_the_leaving_atom": 104}, {"atoms": "Cd2–O4", "group": "OH₂", "length_ang": 2.442, "bond_order": 0.08, "charge": -0.85, "hydrogen_bonds_accepted": 0, "angle_from_the_leaving_atom": 86}, {"atoms": "Cd2–O6", "group": "OH", "length_ang": 2.148, "bond_order": 0.23, "charge": -1.1, "hydrogen_bonds_accepted": 1, "angle_from_the_leaving_atom": 156}]}, {"point": "saddle 7", "what": "Between the two ends of its descents, Cd2–O7 forms and Cd2–Te5 breaks.", "unstable_mode_per_cm": "70i", "that_mode_mostly_changes": ["Cd2–O7"], "free_energy_at_25_C_kJ_per_mol": {"ωB97M-V": -153.2, "PBE0-D3(BJ)": -150.9, "r²SCAN-D4": -173.3, "LC-ωPBE-D3(BJ)": -153.4, "ωB97M-V in C-PCM": -156.6}, "energy_without_thermal_terms_by_ωB97M-V_kJ_per_mol": -220.0, "centre": "Cd2", "centre's_charge": 1.5, "centre's_neighbours": [{"atoms": "Cd2–Te5", "group": "TeH(O)(O), which leaves", "length_ang": 2.878, "bond_order": 0.23, "charge": 0.57}, {"atoms": "Cd2–O3", "group": "OH₂", "length_ang": 2.474, "bond_order": 0.08, "charge": -0.83, "hydrogen_bonds_accepted": 0, "angle_from_the_leaving_atom": 90}, {"atoms": "Cd2–O4", "group": "OH₂", "length_ang": 2.404, "bond_order": 0.09, "charge": -0.83, "hydrogen_bonds_accepted": 0, "angle_from_the_leaving_atom": 102}, {"atoms": "Cd2–O6", "group": "OH", "length_ang": 2.162, "bond_order": 0.22, "charge": -1.09, "hydrogen_bonds_accepted": 1, "angle_from_the_leaving_atom": 151}, {"atoms": "Cd2–O7", "group": "OH(Te)", "length_ang": 2.569, "bond_order": 0.06, "charge": -1.06, "hydrogen_bonds_accepted": 0, "angle_from_the_leaving_atom": 49}, {"atoms": "Cd2–O9", "group": "OH₂", "length_ang": 2.425, "bond_order": 0.08, "charge": -0.83, "hydrogen_bonds_accepted": 0, "angle_from_the_leaving_atom": 94}]}, {"point": "the products' complex", "molecules": "CdTeH₈O₅ + 3 H₂O", "free_energy_at_25_C_kJ_per_mol": {"ωB97M-V": -168.2, "PBE0-D3(BJ)": -164.4, "r²SCAN-D4": -178.5, "LC-ωPBE-D3(BJ)": -170.6, "ωB97M-V in C-PCM": -171.1}, "energy_without_thermal_terms_by_ωB97M-V_kJ_per_mol": -240.4, "centre": "Cd2", "centre's_charge": 1.55, "centre's_neighbours": [{"atoms": "Cd2–Te5", "group": "TeH(O)(O), which leaves", "length_ang": 3.779, "bond_order": 0, "charge": 0.5}, {"atoms": "Cd2–O1", "group": "OH", "length_ang": 2.119, "bond_order": 0.27, "charge": -1.09, "hydrogen_bonds_accepted": 1}, {"atoms": "Cd2–O3", "group": "OH₂", "length_ang": 2.352, "bond_order": 0.1, "charge": -0.86, "hydrogen_bonds_accepted": 0}, {"atoms": "Cd2–O4", "group": "OH(Te)", "length_ang": 2.143, "bond_order": 0.23, "charge": -1.03, "hydrogen_bonds_accepted": 0}, {"atoms": "Cd2–O6", "group": "OH₂", "length_ang": 2.354, "bond_order": 0.09, "charge": -0.84, "hydrogen_bonds_accepted": 0}], "imaginary_modes_counted_as_real_per_cm": ["17i"]}], "barrier": {"at_25_C_kJ_per_mol": {"ωB97M-V": 100.9, "PBE0-D3(BJ)": 80.7, "r²SCAN-D4": 46.9, "LC-ωPBE-D3(BJ)": 122.4, "ωB97M-V in C-PCM": 100.0}, "range_over_the_methods_kJ_per_mol": 75.5, "that_range_as_percent_of_ωB97M-V's_barrier": 75, "by_ωB97M-V_it_runs": "from intermediate 7, a side well that is reached more easily than that top, to saddle 1", "its_parts_by_ωB97M-V_kJ_per_mol": {"energy_in_a_vacuum": 69.7, "the_continuum": 28.3, "zero_point_energy": -4.5, "thermal_enthalpy": -3.2, "minus_T_times_entropy": 10.6}, "the_same_rise_by_the_structures'_B3LYP-D4_kJ_per_mol": 70.4}, "rates": [{"celsius": 25, "barrier_by_ωB97M-V_kJ_per_mol": 100.9, "log10_of_the_rate_per_second_with_1_mol_per_L_of_etchant": {"ωB97M-V": -4.9, "PBE0-D3(BJ)": -1.3, "r²SCAN-D4": 4.6, "LC-ωPBE-D3(BJ)": -8.6, "ωB97M-V in C-PCM": -4.7}}, {"celsius": 80, "barrier_by_ωB97M-V_kJ_per_mol": 104.9, "log10_of_the_rate_per_second_with_1_mol_per_L_of_etchant": {"ωB97M-V": -2.6, "PBE0-D3(BJ)": 0.7, "r²SCAN-D4": 5.7, "LC-ωPBE-D3(BJ)": -5.8, "ωB97M-V in C-PCM": -2.1}}], "another_path": {"mechanism": "oxidation in several steps", "points": ["the reactants' complex", {"point": "saddle 8", "what": "Between the two ends of its descents, Cd2–O6 forms and Cd2–O3 breaks.", "unstable_mode_per_cm": "87i", "that_mode_mostly_changes": ["Cd2–O6"], "free_energy_at_25_C_kJ_per_mol": {"ωB97M-V": 17.2, "PBE0-D3(BJ)": 17.4, "r²SCAN-D4": 5.0, "LC-ωPBE-D3(BJ)": 22.0, "ωB97M-V in C-PCM": 3.1}, "energy_without_thermal_terms_by_ωB97M-V_kJ_per_mol": -55.2, "centre": "Cd2", "centre's_charge": 1.44, "centre's_neighbours": [{"atoms": "Cd2–Te5", "group": "TeH, which leaves", "length_ang": 2.776, "bond_order": 0.44, "charge": -0.62}, {"atoms": "Cd2–O1", "group": "OH₂", "length_ang": 2.376, "bond_order": 0.09, "charge": -0.84, "hydrogen_bonds_accepted": 0, "angle_from_the_leaving_atom": 109}, {"atoms": "Cd2–O3", "group": "OH₂", "length_ang": 2.431, "bond_order": 0.08, "charge": -0.85, "hydrogen_bonds_accepted": 0, "angle_from_the_leaving_atom": 112}, {"atoms": "Cd2–O4", "group": "OH₂", "length_ang": 2.421, "bond_order": 0.08, "charge": -0.82, "hydrogen_bonds_accepted": 0, "angle_from_the_leaving_atom": 103}, {"atoms": "Cd2–O6", "group": "O(O)", "length_ang": 2.787, "bond_order": 0.04, "charge": -0.61, "hydrogen_bonds_accepted": 2, "angle_from_the_leaving_atom": 170}, {"atoms": "Cd2–O9", "group": "OH₂", "length_ang": 2.386, "bond_order": 0.09, "charge": -0.83, "hydrogen_bonds_accepted": 0, "angle_from_the_leaving_atom": 110}]}, {"point": "intermediate 7", "what": "an intermediate with the bond whole, and a new group other than water on the metal", "molecules": "CdTeH₆O₄ + 4 H₂O", "free_energy_at_25_C_kJ_per_mol": {"ωB97M-V": -8.3, "PBE0-D3(BJ)": -17.3, "r²SCAN-D4": -20.8, "LC-ωPBE-D3(BJ)": -8.5, "ωB97M-V in C-PCM": -22.0}, "energy_without_thermal_terms_by_ωB97M-V_kJ_per_mol": -73.4, "centre": "Cd2", "centre's_charge": 1.4, "centre's_neighbours": [{"atoms": "Cd2–Te5", "group": "TeH, which leaves", "length_ang": 2.719, "bond_order": 0.52, "charge": -0.61}, {"atoms": "Cd2–O1", "group": "OH₂", "length_ang": 2.366, "bond_order": 0.08, "charge": -0.83, "hydrogen_bonds_accepted": 0, "angle_from_the_leaving_atom": 119}, {"atoms": "Cd2–O4", "group": "OH₂", "length_ang": 2.314, "bond_order": 0.1, "charge": -0.86, "hydrogen_bonds_accepted": 0, "angle_from_the_leaving_atom": 124}, {"atoms": "Cd2–O7", "group": "O(O)", "length_ang": 2.221, "bond_order": 0.15, "charge": -0.63, "hydrogen_bonds_accepted": 2, "angle_from_the_leaving_atom": 129}], "imaginary_modes_counted_as_real_per_cm": ["3i"]}, {"point": "saddle 9", "what": "Between the two ends of its descents, Te5–O7 forms, Cd2–Te5 breaks, O6–O7 breaks and H14 moves from O4 to O6.", "unstable_mode_per_cm": "478i", "that_mode_mostly_changes": ["O6–O7", "Te5–O7"], "free_energy_at_25_C_kJ_per_mol": {"ωB97M-V": 95.6, "PBE0-D3(BJ)": 79.4, "r²SCAN-D4": 29.7, "LC-ωPBE-D3(BJ)": 120.7, "ωB97M-V in C-PCM": 87.4}, "energy_without_thermal_terms_by_ωB97M-V_kJ_per_mol": 29.4, "centre": "Cd2", "centre's_charge": 1.5, "centre's_neighbours": [{"atoms": "Cd2–Te5", "group": "TeH(O), which leaves", "length_ang": 2.857, "bond_order": 0.29, "charge": -0.45}, {"atoms": "Cd2–O1", "group": "OH₂", "length_ang": 2.355, "bond_order": 0.1, "charge": -0.8, "hydrogen_bonds_accepted": 0, "angle_from_the_leaving_atom": 124}, {"atoms": "Cd2–O3", "group": "OH₂", "length_ang": 2.404, "bond_order": 0.09, "charge": -0.83, "hydrogen_bonds_accepted": 0, "angle_from_the_leaving_atom": 99}, {"atoms": "Cd2–O4", "group": "OH₂", "length_ang": 2.366, "bond_order": 0.09, "charge": -0.85, "hydrogen_bonds_accepted": 0, "angle_from_the_leaving_atom": 142}, {"atoms": "Cd2–O7", "group": "O(O)(Te)", "length_ang": 2.333, "bond_order": 0.1, "charge": -0.65, "hydrogen_bonds_accepted": 2, "angle_from_the_leaving_atom": 61}, {"atoms": "Cd2–O8", "group": "OH₂", "length_ang": 2.413, "bond_order": 0.09, "charge": -0.83, "hydrogen_bonds_accepted": 0, "angle_from_the_leaving_atom": 98}], "other_changing_bonds": [{"atoms": "Te5–O7", "length_ang": 2.665, "bond_order": 0.35}, {"atoms": "O6–O7", "length_ang": 1.83, "bond_order": 0.65}]}, "the products' complex"], "barrier_at_25_C_kJ_per_mol": {"ωB97M-V": 103.9, "PBE0-D3(BJ)": 96.6, "r²SCAN-D4": 50.5, "LC-ωPBE-D3(BJ)": 129.2, "ωB97M-V in C-PCM": 109.4}}, "a_third_path": {"mechanism": "oxidation in several steps", "points": ["the reactants' complex", {"point": "held point 1", "what": "No clearly lower saddle was found for this part, in which Cd2–O6 forms. So B3LYP-D4 held that bond at a series of lengths, and relaxed each structure from its neighbour, starting from an arrangement that the learned potential had searched for. All of that scan lies under a minimum with the bond whole, in another arrangement, so this is that minimum, with the bond held. Any barrier between the two arrangements isn't counted.", "scan's_lengths_ang": [2.73, 2.78], "scan's_B3LYP-D4_energies_above_a_minimum_with_the_bond_whole_kJ_per_mol": [-13.7, -13.7], "free_energy_at_25_C_kJ_per_mol": {"ωB97M-V": -0.9, "PBE0-D3(BJ)": -6.0, "r²SCAN-D4": -11.2, "LC-ωPBE-D3(BJ)": -0.2, "ωB97M-V in C-PCM": -15.1}, "energy_without_thermal_terms_by_ωB97M-V_kJ_per_mol": -69.4, "note": "By ωB97M-V, with the thermal terms, it lies under a neighbouring minimum, and so is no barrier from that side.", "centre": "Cd2", "centre's_charge": 1.41, "centre's_neighbours": [{"atoms": "Cd2–Te5", "group": "TeH, which leaves", "length_ang": 2.745, "bond_order": 0.47, "charge": -0.59}, {"atoms": "Cd2–O1", "group": "OH", "length_ang": 2.179, "bond_order": 0.18, "charge": -1.01, "hydrogen_bonds_accepted": 2, "angle_from_the_leaving_atom": 141}, {"atoms": "Cd2–O3", "group": "OH₂", "length_ang": 2.346, "bond_order": 0.09, "charge": -0.85, "hydrogen_bonds_accepted": 0, "angle_from_the_leaving_atom": 113}, {"atoms": "Cd2–O4", "group": "OH₂", "length_ang": 2.45, "bond_order": 0.06, "charge": -0.81, "hydrogen_bonds_accepted": 0, "angle_from_the_leaving_atom": 105}, {"atoms": "Cd2–O6", "group": "OH(O)", "length_ang": 2.733, "bond_order": 0.03, "charge": -0.47, "hydrogen_bonds_accepted": 0, "angle_from_the_leaving_atom": 98}]}, {"point": "intermediate 8", "what": "an intermediate with the bond whole, and a new group other than water on the metal", "molecules": "CdTeH₈O₅ + 3 H₂O", "free_energy_at_25_C_kJ_per_mol": {"ωB97M-V": -2.3, "PBE0-D3(BJ)": -7.4, "r²SCAN-D4": -12.6, "LC-ωPBE-D3(BJ)": -1.6, "ωB97M-V in C-PCM": -16.5}, "energy_without_thermal_terms_by_ωB97M-V_kJ_per_mol": -69.4, "centre": "Cd2", "centre's_charge": 1.41, "centre's_neighbours": [{"atoms": "Cd2–Te5", "group": "TeH, which leaves", "length_ang": 2.745, "bond_order": 0.47, "charge": -0.59}, {"atoms": "Cd2–O1", "group": "OH", "length_ang": 2.179, "bond_order": 0.18, "charge": -1.01, "hydrogen_bonds_accepted": 2, "angle_from_the_leaving_atom": 141}, {"atoms": "Cd2–O3", "group": "OH₂", "length_ang": 2.346, "bond_order": 0.09, "charge": -0.85, "hydrogen_bonds_accepted": 0, "angle_from_the_leaving_atom": 113}, {"atoms": "Cd2–O4", "group": "OH₂", "length_ang": 2.45, "bond_order": 0.06, "charge": -0.81, "hydrogen_bonds_accepted": 0, "angle_from_the_leaving_atom": 105}, {"atoms": "Cd2–O6", "group": "OH(O)", "length_ang": 2.733, "bond_order": 0.03, "charge": -0.47, "hydrogen_bonds_accepted": 0, "angle_from_the_leaving_atom": 98}]}, {"point": "saddle 10", "what": "Between the two ends of its descents, Te5–O7 forms, Cd2–O7 breaks, O6–O7 breaks and H14 moves from O4 to O6.", "unstable_mode_per_cm": "474i", "that_mode_mostly_changes": ["O6–O7", "Te5–O7"], "free_energy_at_25_C_kJ_per_mol": {"ωB97M-V": 100.0, "PBE0-D3(BJ)": 77.4, "r²SCAN-D4": 29.0, "LC-ωPBE-D3(BJ)": 124.0, "ωB97M-V in C-PCM": 82.8}, "energy_without_thermal_terms_by_ωB97M-V_kJ_per_mol": 36.3, "centre": "Cd2", "centre's_charge": 1.46, "centre's_neighbours": [{"atoms": "Cd2–Te5", "group": "TeH(O), which leaves", "length_ang": 2.805, "bond_order": 0.36, "charge": -0.44}, {"atoms": "Cd2–O1", "group": "OH₂", "length_ang": 2.452, "bond_order": 0.07, "charge": -0.83, "hydrogen_bonds_accepted": 0, "angle_from_the_leaving_atom": 97}, {"atoms": "Cd2–O3", "group": "OH", "length_ang": 2.203, "bond_order": 0.19, "charge": -1.01, "hydrogen_bonds_accepted": 2, "angle_from_the_leaving_atom": 137}, {"atoms": "Cd2–O4", "group": "OH₂", "length_ang": 2.397, "bond_order": 0.08, "charge": -0.83, "hydrogen_bonds_accepted": 0, "angle_from_the_leaving_atom": 132}, {"atoms": "Cd2–O7", "group": "OH(O)(Te)", "length_ang": 2.68, "bond_order": 0, "charge": -0.48, "hydrogen_bonds_accepted": 0, "angle_from_the_leaving_atom": 59}, {"atoms": "Cd2–O8", "group": "OH₂", "length_ang": 2.471, "bond_order": 0.07, "charge": -0.83, "hydrogen_bonds_accepted": 0, "angle_from_the_leaving_atom": 95}], "other_changing_bonds": [{"atoms": "Te5–O7", "length_ang": 2.718, "bond_order": 0.26}, {"atoms": "O6–O7", "length_ang": 1.749, "bond_order": 0.74}]}, "intermediate 1", "saddle 2", "intermediate 2", "saddle 3", "intermediate 3", "saddle 4", "intermediate 4", "saddle 5", "intermediate 5", "saddle 6", "intermediate 6", "saddle 7", "the products' complex"], "barrier_at_25_C_kJ_per_mol": {"ωB97M-V": 108.3, "PBE0-D3(BJ)": 94.6, "r²SCAN-D4": 49.8, "LC-ωPBE-D3(BJ)": 132.5, "ωB97M-V in C-PCM": 104.9}}, "net_reaction": {"about": "That bond's reaction with the neutral reagent, between separate molecules in the continuum with no explicit water, each at 1 mol/L but for water, which is pure. The path's own products may differ from these, as by taking up water. Against eight measured equilibria, ωB97M-V's net reactions are 28 kJ/mol (109%) too favourable for the four in which HF replaces a borate's OH, and 6 (47%) off on average for the rest.", "smiles": "OO + [OH][Cd](<-[OH2])(<-[OH2])[TeH] >> O + [OH][Cd](<-[OH2])(<-[OH2])[O][TeH]", "free_energy_at_25_C_kJ_per_mol": {"ωB97M-V": -150.2, "PBE0-D3(BJ)": -140.8, "r²SCAN-D4": -151.8, "LC-ωPBE-D3(BJ)": -151.5, "CCSD(T)": -167.6, "ωB97M-V in C-PCM": -132.1}, "energy_without_thermal_terms_by_ωB97M-V_kJ_per_mol": -167.5}, "other_saddles_or_held_points": {"about": "These are the structures' own B3LYP-D4 energies, with no thermal terms, above the reactants' complex. None is on the paths above.", "list": [{"between": ["intermediate 5", "an intermediate with the bond whole, after the oxidant has split"], "is_a_saddle": true, "energy_kJ_per_mol": -163.6, "changing_bonds_ang": ["Cd–O 2.60"]}, {"between": ["an intermediate with the bond whole, and no new group other than water on the metal, after the oxidant has split", "an intermediate with the bond whole, and no new group other than water on the metal, after the oxidant has split"], "is_a_saddle": true, "energy_kJ_per_mol": -161.0, "changing_bonds_ang": ["O–H 1.28", "O–H 1.15"]}, {"between": ["intermediate 5", "an intermediate with the bond whole, and no new group other than water on the metal, after the oxidant has split"], "is_a_saddle": true, "energy_kJ_per_mol": -160.6, "changing_bonds_ang": ["Cd–O 2.69"]}, {"between": ["intermediate 4", "an intermediate with the bond whole, after the oxidant has split"], "is_a_saddle": true, "energy_kJ_per_mol": -151.6, "changing_bonds_ang": ["Te–O 3.57"]}, {"between": ["intermediate 6", "an intermediate with the bond whole, after the oxidant has split"], "is_a_saddle": true, "energy_kJ_per_mol": -144.8, "changing_bonds_ang": ["Cd–O 2.52"]}, {"between": ["intermediate 3", "an intermediate with the bond whole, after the oxidant has split"], "is_a_saddle": true, "energy_kJ_per_mol": -142.9, "changing_bonds_ang": ["Cd–O 2.42", "O–H 1.23", "O–H 1.20"]}, {"between": ["intermediate 6", "intermediate 4"], "is_a_saddle": true, "energy_kJ_per_mol": -141.5, "changing_bonds_ang": ["O–H 1.28", "O–H 1.24", "O–H 1.15", "O–H 1.18"]}, {"between": ["the products' complex", "intermediate 1"], "is_a_saddle": true, "energy_kJ_per_mol": -124.9, "changing_bonds_ang": ["Cd–Te 3.55"]}, {"between": ["an intermediate with the bond whole, after the oxidant has split", "an intermediate with the bond whole, after the oxidant has split"], "is_a_saddle": false, "energy_kJ_per_mol": -118.6, "changing_bonds_ang": ["Te–O 3.64"]}, {"between": ["the products' complex", "an intermediate with the bond whole, after the oxidant has split"], "is_a_saddle": true, "energy_kJ_per_mol": -113.8, "changing_bonds_ang": ["Cd–Te 2.92", "Cd–O 3.29"]}, {"between": ["the reactants' complex", "an intermediate with the bond broken, and no new group other than water on the metal"], "is_a_saddle": false, "energy_kJ_per_mol": 73.6, "changing_bonds_ang": ["Cd–Te 4.42"]}]}, "starts_in_the_search": 10054, "doubts": ["Some of these results are doubtful; see the notes after them."], "series": ["Cd(OH)(H₂O)₂ bound to a chalcogen, in which what changes is the group that leaves", "Cd(OH)(H₂O)₂–TeH with each etchant"], "structures_ang": {"the separate cluster": ["O 1.223 1.472 0.033", "Cd -0.335 -0.286 0.630", "O -0.060 -0.967 -1.686", "O 1.153 -1.605 1.361", "Te -2.796 0.845 0.886", "H 2.083 1.330 0.463", "H -0.925 -1.140 -2.092", "H 0.412 -1.815 -1.740", "H 0.912 2.325 0.378", "H 0.838 -2.005 2.184", "H -2.505 1.846 -0.415"], "the reactants' complex": ["O 0.885 -0.973 1.348", "Cd -0.444 0.646 1.975", "O -2.109 0.028 0.455", "O 0.517 2.198 0.430", "Te -1.242 1.814 4.304", "O 0.419 -1.666 -2.626", "O 0.536 -0.230 -2.587", "O -1.715 1.224 -1.946", "O -0.710 -2.227 -0.255", "O 2.145 0.250 -0.541", "H 1.333 -1.391 2.098", "H -1.828 -0.880 0.193", "H -2.027 0.544 -0.390", "H 0.952 2.918 0.912", "H 1.244 1.678 0.007", "H 0.234 1.510 5.019", "H -0.045 -1.888 -1.767", "H 1.222 -0.066 -1.873", "H -2.417 1.027 -2.586", "H -0.945 0.674 -2.230", "H -0.040 -1.878 0.424", "H -0.862 -3.161 -0.048", "H 3.109 0.156 -0.550", "H 1.787 -0.306 0.233"], "saddle 1": ["O -2.582 -1.161 -1.838", "Cd 0.388 0.861 -1.174", "O -1.624 1.299 -1.823", "O -0.031 -1.452 -0.884", "Te 3.072 1.268 -1.539", "O 3.047 -1.302 2.053", "O 3.067 -0.272 0.665", "O -0.109 1.202 1.117", "O 0.378 -1.407 1.837", "O -2.703 1.864 0.518", "H -2.319 -0.192 -1.897", "H -1.656 1.874 -2.601", "H -3.311 -1.190 -1.201", "H 0.031 -1.584 0.092", "H -0.988 -1.527 -1.123", "H 3.166 -0.012 -2.603", "H 3.285 -0.628 2.713", "H 3.940 -0.573 0.350", "H 1.363 -1.424 1.998", "H -1.070 1.435 1.096", "H -0.025 -1.942 2.537", "H -0.044 0.301 1.514", "H -2.894 2.808 0.621", "H -2.382 1.755 -0.427"], "intermediate 1": ["O -1.976 -0.888 -2.425", "Cd -0.423 -0.703 -0.952", "O 0.100 1.591 -1.395", "O -1.084 -0.377 1.110", "Te 2.226 -1.770 -0.928", "O 2.715 1.247 1.529", "O 2.618 -1.548 1.021", "O 0.009 1.987 1.319", "O -2.112 1.680 -3.013", "O 0.441 -1.983 2.461", "H -1.663 -1.431 -3.164", "H 0.012 1.992 -0.500", "H -0.700 1.852 -1.915", "H -0.501 1.115 1.347", "H -2.046 -0.461 1.179", "H 1.754 -3.367 -0.809", "H 2.700 0.283 1.353", "H 1.789 -1.749 1.558", "H -0.442 2.597 1.920", "H 1.773 1.523 1.492", "H -2.947 2.021 -2.658", "H -2.138 0.683 -2.849", "H -0.229 -1.400 1.970", "H 0.123 -2.892 2.349"], "saddle 2": ["O -1.278 -0.976 -2.608", "Cd 0.309 -0.751 -1.195", "O 0.254 1.564 -0.962", "O -0.634 -0.892 0.930", "Te 2.902 -1.834 -0.988", "O 1.598 -0.312 2.120", "O 3.332 -1.475 0.892", "O 1.998 2.055 1.035", "O -3.453 0.045 -1.604", "O -2.165 1.376 0.341", "H -1.332 -1.897 -2.903", "H 0.932 1.798 -0.270", "H -0.615 1.697 -0.512", "H 0.174 -0.672 1.500", "H -1.217 -0.103 0.961", "H 2.266 -3.368 -0.764", "H 1.741 -0.458 3.065", "H 2.476 -0.936 1.488", "H 2.925 2.077 0.755", "H 1.889 1.181 1.522", "H -4.000 -0.672 -1.250", "H -2.640 -0.411 -2.008", "H -2.718 2.028 0.796", "H -2.744 0.937 -0.341"], "intermediate 2": ["O -2.283 -1.680 -2.184", "Cd -0.437 -1.354 -1.146", "O 0.245 0.518 -2.385", "O -1.419 -0.123 0.589", "Te 1.967 -2.491 -0.280", "O 1.919 -0.096 2.651", "O 2.888 -0.902 0.362", "O 0.334 1.750 1.516", "O -3.566 0.335 -1.061", "O 2.073 1.373 -0.681", "H -2.625 -2.562 -1.977", "H 0.950 0.926 -1.793", "H -0.469 1.172 -2.438", "H -0.873 0.641 0.900", "H -2.233 0.235 0.159", "H 1.258 -2.945 1.172", "H 2.665 0.226 3.178", "H 2.328 -0.436 1.787", "H 0.913 1.145 2.056", "H 0.079 2.478 2.102", "H -4.431 0.061 -0.721", "H -3.187 -0.477 -1.527", "H 2.401 0.490 -0.315", "H 1.504 1.718 0.037"], "saddle 3": ["O 1.410 0.880 1.963", "Cd 1.085 0.158 -0.399", "O -0.608 -0.888 -1.939", "O 1.767 -1.854 -0.058", "Te -0.200 2.503 -1.370", "O -0.989 -0.267 1.469", "O -1.730 1.479 -2.041", "O 3.341 0.821 -1.121", "O -0.390 -2.902 0.969", "O -3.126 0.634 0.000", "H 1.390 1.848 2.019", "H -1.144 -1.473 -1.383", "H -1.150 -0.039 -2.045", "H -0.929 -1.240 1.309", "H 2.490 -1.837 0.586", "H -0.818 2.857 0.149", "H 4.023 0.382 -0.587", "H -3.578 1.388 0.405", "H 0.473 0.594 2.078", "H 3.485 1.771 -0.976", "H 0.475 -2.561 0.561", "H -0.870 -3.321 0.239", "H -1.778 0.057 0.970", "H -2.628 1.012 -0.798"], "intermediate 3": ["O -0.485 -2.441 1.809", "Cd -1.042 -0.992 0.345", "O 0.248 0.517 -3.005", "O 0.915 -1.062 -0.935", "Te -3.095 -0.230 -1.402", "O -0.307 1.029 1.291", "O 1.823 -1.776 2.828", "O -2.159 1.224 -2.303", "O -1.045 2.833 -0.564", "O 2.320 0.199 1.079", "H -1.204 -2.570 2.444", "H 0.185 0.025 -3.837", "H 1.569 -0.585 -0.374", "H 0.673 0.948 1.253", "H 3.197 0.599 1.174", "H -2.672 -1.456 -2.466", "H -0.553 1.745 0.643", "H 0.902 -2.040 2.491", "H 1.681 -1.446 3.728", "H -0.705 0.777 -2.770", "H -1.718 3.453 -0.248", "H -1.519 2.238 -1.233", "H 2.249 -0.509 1.778", "H 0.740 -0.479 -1.724"], "saddle 4": ["O 0.205 -0.934 1.923", "Cd -0.578 0.187 0.246", "O 1.533 1.087 -0.238", "O 1.382 -2.807 0.483", "Te -1.491 -0.865 -2.212", "O -1.799 1.984 0.820", "O -3.211 0.069 -2.406", "O 2.315 -1.195 -1.514", "O 2.270 0.650 2.381", "O -3.453 2.069 -1.043", "H -0.480 -1.169 2.566", "H 1.915 0.337 -0.764", "H 1.976 1.031 0.645", "H 0.932 -2.158 1.107", "H 2.100 -3.205 0.996", "H -0.561 0.234 -3.070", "H -2.278 1.843 1.651", "H -3.289 1.018 -1.765", "H 1.982 -1.829 -0.826", "H 1.758 -1.350 -2.292", "H 3.059 0.106 2.522", "H 1.503 0.004 2.347", "H -2.531 2.060 0.049", "H -3.260 2.834 -1.604"], "intermediate 4": ["O 0.828 -1.651 2.020", "Cd 0.305 0.331 0.519", "O -1.983 0.469 -2.342", "O -2.826 -0.278 2.033", "Te 2.905 -0.325 -0.603", "O -0.036 1.801 -1.192", "O 2.361 1.648 -1.994", "O 2.931 -2.153 0.416", "O -1.442 -1.111 -0.184", "O -0.656 1.176 2.274", "H 0.141 -2.320 1.882", "H -1.274 1.072 -1.948", "H -0.846 2.111 2.109", "H 1.361 1.793 -1.744", "H -2.860 -0.896 2.778", "H 2.226 -1.094 -1.910", "H -0.281 2.666 -0.831", "H 2.384 1.425 -2.937", "H 3.849 -2.382 0.634", "H -2.806 0.980 -2.309", "H -1.802 -0.637 -0.976", "H -2.085 -0.947 0.550", "H -2.023 0.316 2.209", "H 1.628 -1.995 1.547"], "saddle 5": ["O 1.014 0.569 1.789", "Cd -0.197 0.978 -0.164", "O -1.055 -2.329 0.084", "O -1.994 0.156 0.691", "Te 1.053 -0.130 -2.495", "O 0.417 3.016 -0.825", "O 1.835 2.113 -2.562", "O -0.078 -1.922 -2.428", "O -1.354 0.662 3.204", "O 1.323 -2.084 1.364", "H 0.296 0.618 2.467", "H -1.508 -1.469 0.291", "H 0.438 -2.236 0.931", "H 1.160 2.655 -1.721", "H -2.790 0.507 0.266", "H -0.106 0.490 -3.510", "H 0.952 3.446 -0.142", "H 1.641 2.511 -3.426", "H 0.417 -2.620 -2.884", "H -0.727 -2.227 -0.846", "H -1.542 -0.117 3.748", "H -1.735 0.454 2.298", "H 1.322 -2.642 2.156", "H 1.217 -0.402 1.715"], "intermediate 5": ["O -0.189 -1.062 -1.345", "Cd -0.788 -0.050 0.688", "O 1.396 -0.737 1.697", "O -1.660 -1.775 1.629", "Te 0.376 2.536 0.431", "O -2.893 1.022 0.052", "O 2.314 1.433 0.495", "O -1.613 3.303 -0.126", "O 2.377 -0.193 -1.617", "O -0.731 -3.481 -0.155", "H 0.762 -0.820 -1.496", "H 1.921 0.027 1.327", "H -2.625 -1.704 1.602", "H -0.216 -2.015 -1.088", "H 2.426 0.471 -0.871", "H 0.550 2.401 -1.212", "H -3.152 0.738 -0.837", "H 3.038 2.039 0.716", "H 1.721 -1.523 1.233", "H -1.861 3.983 0.521", "H -2.528 1.957 -0.055", "H 2.494 0.323 -2.428", "H -1.118 -2.904 0.580", "H -0.004 -3.970 0.258"], "saddle 6": ["O 1.884 0.701 -0.560", "Cd -0.073 -0.355 0.023", "O -0.034 0.491 2.285", "O -0.455 -1.014 -2.269", "Te -2.107 1.670 -0.484", "O 1.273 -2.205 0.462", "O -1.951 2.150 1.679", "O -1.770 1.216 -2.635", "O 3.495 -0.980 0.146", "O -1.773 -1.942 0.751", "H 2.702 -0.020 -0.207", "H -0.717 1.228 2.175", "H -0.976 -0.197 -2.557", "H 1.976 1.519 -0.050", "H 0.375 -0.988 -2.770", "H -0.968 2.856 -0.723", "H 2.224 -1.809 0.416", "H -1.974 3.109 1.817", "H 0.812 0.936 2.441", "H -2.630 1.221 -3.083", "H 1.150 -2.516 1.372", "H 3.911 -0.727 0.983", "H -1.723 -2.766 0.240", "H -2.651 -1.578 0.549"], "intermediate 6": ["O 1.839 -0.154 1.363", "Cd -0.611 -0.070 0.833", "O -0.178 -1.361 -1.080", "O -2.943 0.367 0.253", "Te -0.110 2.606 -0.007", "O -0.889 -1.673 2.235", "O -2.287 2.893 0.057", "O 1.979 1.884 -0.327", "O 0.158 -3.496 0.630", "O 1.957 -0.057 -2.145", "H 2.096 0.605 0.769", "H 0.627 -0.966 -1.506", "H 2.006 0.733 -1.532", "H -1.836 -1.815 2.383", "H -2.859 1.364 0.142", "H -0.318 2.188 -1.602", "H 2.221 -0.945 0.953", "H -2.561 3.494 -0.653", "H -0.243 -2.868 1.312", "H 0.094 -2.212 -0.661", "H 1.048 -3.694 0.957", "H 2.588 2.636 -0.375", "H 1.741 0.306 -3.017", "H -3.521 0.234 1.020"], "saddle 7": ["O 0.340 -0.752 4.141", "Cd -0.200 -0.210 0.564", "O -1.697 -1.105 -1.190", "O 1.257 -1.753 -0.564", "Te 0.194 2.194 -0.968", "O -1.206 -1.307 2.132", "O -0.931 2.209 1.029", "O 1.029 1.605 -2.895", "O 1.707 0.188 2.008", "O 0.357 -0.927 -2.998", "H -0.357 -0.968 3.431", "H -2.388 -0.446 -1.360", "H 0.485 -1.327 -3.870", "H -2.125 -1.006 2.186", "H 2.182 -1.508 -0.405", "H -1.304 1.919 -1.635", "H -0.060 -0.068 4.698", "H -1.846 2.500 0.895", "H 1.876 1.142 2.051", "H -1.096 -1.056 -1.973", "H 1.333 -0.058 2.896", "H 0.751 2.235 -3.579", "H 0.613 0.045 -3.077", "H 1.086 -1.544 -1.516"], "the products' complex": ["O 2.501 -2.740 -0.869", "Cd 1.037 -1.804 0.343", "O 1.658 0.423 -0.082", "O 0.005 -1.857 2.221", "Te -1.724 -0.269 2.417", "O -0.890 -1.505 -0.976", "O -3.080 1.414 2.286", "O -2.411 2.649 0.035", "O -0.655 1.174 -1.377", "O 3.667 -0.515 -1.689", "H 3.045 -3.335 -0.332", "H 3.304 -1.420 -1.436", "H 2.386 0.294 -0.740", "H -0.879 -0.539 -1.207", "H -1.319 1.721 -0.873", "H -0.596 0.703 1.682", "H -1.642 -1.591 -0.364", "H -2.932 1.988 3.054", "H -3.233 2.835 -0.444", "H -2.696 2.205 0.891", "H -0.622 1.548 -2.270", "H 0.898 0.814 -0.577", "H 3.552 -0.449 -2.649", "H 0.626 -1.743 2.956"], "saddle 8": ["O 1.107 -0.310 1.349", "Cd -0.474 -0.825 -0.348", "O -1.048 -0.111 -2.600", "O -1.625 1.157 0.432", "Te -2.122 -2.883 0.523", "O 0.829 1.310 -1.577", "O 2.154 0.805 -1.929", "O -0.486 -1.259 3.374", "O 1.442 -1.719 -1.453", "O 0.805 2.352 0.754", "H 1.137 0.673 1.369", "H -0.318 0.564 -2.413", "H -1.879 0.388 -2.600", "H -2.089 0.931 1.254", "H -0.890 1.758 0.699", "H -3.455 -1.882 0.521", "H 0.641 -0.589 2.174", "H 1.857 -0.873 -1.767", "H -1.026 -1.785 2.746", "H 2.281 1.122 -2.840", "H -0.105 -1.916 3.979", "H 1.175 -2.192 -2.256", "H 1.171 3.245 0.822", "H 0.920 2.040 -0.213"], "intermediate 7": ["O 2.764 0.033 -0.791", "Cd 1.109 1.387 0.223", "O -2.706 0.953 0.539", "O 0.941 -0.364 1.725", "Te 1.746 3.932 0.937", "O -0.798 1.508 -2.193", "O -0.591 0.675 -1.017", "O -0.662 -1.878 -1.652", "O -1.599 -0.362 2.639", "O 1.521 -2.294 -0.149", "H 2.809 0.176 -1.749", "H -2.805 1.895 0.742", "H -1.922 0.899 -0.087", "H 0.011 -0.428 2.074", "H 1.102 -1.182 1.200", "H 0.499 4.543 0.014", "H -2.012 -1.237 2.694", "H 0.702 -2.295 -0.716", "H -0.686 -0.897 -1.434", "H 2.436 -0.894 -0.671", "H -2.075 0.107 1.903", "H -1.492 -2.238 -1.305", "H 1.842 -3.207 -0.110", "H -0.132 1.169 -2.816"], "saddle 9": ["O -2.242 0.003 2.272", "Cd -0.464 -0.122 0.732", "O -0.119 2.171 1.364", "O -1.722 0.773 -1.060", "Te 2.127 -1.144 1.367", "O 0.426 0.456 -2.471", "O 1.182 -0.156 -0.920", "O -1.489 -2.214 0.101", "O 0.480 -2.583 -1.709", "O 1.965 2.324 -0.350", "H -1.951 0.355 3.130", "H -0.847 2.730 1.049", "H 0.658 2.396 0.787", "H -0.952 0.702 -1.720", "H -2.393 0.146 -1.369", "H 2.668 0.325 1.939", "H -2.607 -0.875 2.471", "H 0.926 1.285 -2.543", "H -1.420 -2.849 0.831", "H -0.822 -2.515 -0.573", "H 0.836 -1.680 -1.440", "H 1.153 -3.216 -1.418", "H 2.829 2.329 0.088", "H 1.780 1.360 -0.561"], "held point 1": ["O 0.859 -1.799 -0.809", "Cd 0.521 0.335 -1.089", "O -0.084 1.072 1.054", "O 2.789 0.917 -0.365", "Te -0.073 2.148 -3.063", "O -1.931 -0.863 -0.941", "O -1.622 -2.216 -1.349", "O -1.442 3.280 0.173", "O -1.652 -1.077 1.735", "O 0.539 -2.626 1.655", "H 1.567 -2.129 -1.381", "H -0.605 1.893 0.875", "H -0.720 0.419 1.426", "H 3.111 0.274 0.288", "H 3.410 0.845 -1.108", "H 1.340 2.991 -2.795", "H -1.987 -0.943 0.049", "H -0.611 -2.217 -1.224", "H -1.078 4.141 0.431", "H -1.149 3.154 -0.755", "H -2.293 -1.282 2.432", "H -0.895 -1.718 1.831", "H 1.244 -2.269 2.214", "H 0.764 -2.330 0.716"], "intermediate 8": ["O 0.859 -1.799 -0.809", "Cd 0.521 0.335 -1.089", "O -0.084 1.072 1.054", "O 2.789 0.917 -0.365", "Te -0.073 2.148 -3.063", "O -1.931 -0.863 -0.941", "O -1.622 -2.216 -1.349", "O -1.442 3.280 0.173", "O -1.652 -1.077 1.735", "O 0.539 -2.626 1.655", "H 1.567 -2.129 -1.381", "H -0.605 1.893 0.875", "H -0.720 0.419 1.426", "H 3.111 0.274 0.288", "H 3.410 0.845 -1.108", "H 1.340 2.991 -2.795", "H -1.987 -0.943 0.049", "H -0.611 -2.217 -1.224", "H -1.078 4.141 0.431", "H -1.149 3.154 -0.755", "H -2.293 -1.282 2.432", "H -0.895 -1.718 1.831", "H 1.244 -2.269 2.214", "H 0.764 -2.330 0.716"], "saddle 10": ["O 0.259 -2.294 -0.638", "Cd 0.457 0.150 -0.594", "O -1.618 0.433 -1.275", "O -0.305 -0.328 1.628", "Te 3.032 0.289 -1.698", "O 2.192 -0.773 2.552", "O 2.613 -0.419 0.892", "O 0.524 2.408 0.408", "O -2.398 -2.067 -1.135", "O -2.186 2.416 0.350", "H 0.709 -2.640 -1.424", "H -1.618 0.726 -2.198", "H -0.711 -2.393 -0.822", "H 0.553 -0.515 2.097", "H -0.656 0.476 2.039", "H 3.051 -1.342 -2.036", "H 2.425 -1.717 2.521", "H 3.094 0.402 1.111", "H 0.903 3.037 -0.225", "H -0.448 2.607 0.429", "H -2.194 -1.077 -1.194", "H -2.950 -2.171 -0.346", "H -2.070 1.670 -0.323", "H -2.659 3.120 -0.119"]}, "notes_on_the_results": {"doubts": ["For the separate cluster: a further imaginary mode of 129i cm⁻¹ remained, though it was pushed along that mode and relaxed again.", "The structures' own method gives a barrier 31 kJ/mol lower, so ωB97M-V's own saddle may lie elsewhere."]}, "run_times": ["search by a learned potential (OrbMol-v2) plus a model of solvation, 2 runs (24 atoms): 402 to 835 s each on 32 vCPUs (AMD EPYC).", "convergence of saddles, with the descents to their ends, by B3LYP-D4 in C-PCM water, in PySCF, 43 runs (24 atoms): 91 to 1,778 s each on 8 vCPUs (AMD EPYC, Intel Xeon).", "relaxation of the lowest candidates by B3LYP-D4 in C-PCM water, in PySCF, 21 runs (24 atoms): 32 to 513 s each on 8 vCPUs (AMD EPYC, Intel Xeon).", "vibrations by B3LYP-D4 in C-PCM water, in PySCF, 32 runs (12 to 24 atoms): 113 to 1,732 s each on 16 vCPUs (AMD EPYC, Intel Xeon).", "def2-TZVPD single points in PySCF, in four functionals in SMD water, and in ωB97M-V also in C-PCM and a vacuum, 42 runs (3 to 24 atoms): 18 to 1,153 s each on 4 vCPUs (AMD EPYC, Intel Xeon).", "search by a learned potential (OrbMol-v2) plus a model of solvation, 8 runs (11 to 24 atoms): 84 to 2,886 s each on 16 vCPUs (AMD EPYC, Intel Xeon).", "relaxed scan of a bond by B3LYP-D4 in C-PCM water, in PySCF, 2 runs (24 atoms): 539 to 666 s each on 8 vCPUs (AMD EPYC, Intel Xeon).", "relaxation of the lowest candidates by B3LYP-D4 in C-PCM water, in PySCF, 6 runs (3 to 13 atoms): 17 to 289 s each on 4 vCPUs (AMD EPYC).", "vibrations by B3LYP-D4 in C-PCM water, in PySCF, 4 runs (3 to 13 atoms): 7 to 253 s each on 4 vCPUs (AMD EPYC, Intel Xeon).", "search by a learned potential (OrbMol-v2) plus a model of solvation, 2 runs (3 to 4 atoms): 10 to 60 s each on 4 vCPUs (AMD EPYC)."]}